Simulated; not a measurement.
{"formula": "Mn8O13F3", "space_group": "P1", "property": "band gap", "method": {"name": "HSE06, without phonons or spin–orbit coupling", "program": "dft", "known_error": "In our tests on 44 magnetic insulators of 3d metals, HSE06 missed the measured gap, mostly an edge of absorption, by 0.7 eV on average, and was usually too wide."}, "notes": ["The least direct gap is taken within one spin.", "HSE06's band edges were sought on its k-mesh, at points where the ground state's bands lie at or near their edges, and where its own levels pointed to a narrower gap. So a place that symmetry doesn't fix is usually taken from those bands, and is only rough.", "HSE06 can hold up moments and open a false gap in a compound that is really a metal, as many with one d electron or a mixed valence are.", "Coordinates of k are in the reciprocal axes of the conventional cell.", "The remaining notes are on the crystal's structure and ground state.", "r²SCAN+U can choose the wrong magnetic order, or give one to a crystal that really has none."], "caution": "The crystal's structure or ground state is in some doubt; see the notes after the results.", "values": {"band_gap_eV": 0.06, "gap_type": "indirect", "valence_top_at": "zone-boundary point k = (0.5, 0, 0.5)", "conduction_bottom_at": "near k = (0.47, −0.11, 0.14)", "least_direct_gap_eV": 0.12, "least_direct_gap_at": "near k = (0.48, −0.09, 0.17)", "sizes_of_the_largest_moments_within_atomic_spheres_μB": {"Mn": 3.35, "O": 0.11}}, "structure": {"cell": {"a": 4.898, "b": 5.424, "c": 8.849, "alpha": 89.42, "beta": 89.37, "gamma": 89.73}, "sites": [["Mn", "1a", 0, 0, 0], ["Mn", "1a", 0.0008, 0.5518, 0.7472], ["Mn", "1a", 0.0021, 0.0579, 0.505], ["Mn", "1a", 0.4851, 0.2418, 0.2551], ["Mn", "1a", 0.5011, 0.7363, 0.9994], ["Mn", "1a", 0.5164, 0.2438, 0.7475], ["Mn", "1a", 0.5189, 0.7497, 0.5054], ["Mn", "1a", 0.9992, 0.5388, 0.2464], ["O", "1a", 0.1676, 0.2799, 0.3633], ["O", "1a", 0.1779, 0.7704, 0.8865], ["O", "1a", 0.3205, 0.9884, 0.1182], ["O", "1a", 0.3292, 0.4913, 0.1283], ["O", "1a", 0.3401, 0.5068, 0.638], ["O", "1a", 0.339, 0.0085, 0.6162], ["O", "1a", 0.6667, 0.5011, 0.3612], ["O", "1a", 0.6757, 0.4978, 0.869], ["O", "1a", 0.6763, 0.0065, 0.3834], ["O", "1a", 0.678, 0.992, 0.8838], ["O", "1a", 0.8232, 0.7651, 0.1126], ["O", "1a", 0.8386, 0.7847, 0.6095], ["O", "1a", 0.8427, 0.2839, 0.638], ["F", "1a", 0.1701, 0.2553, 0.8758], ["F", "1a", 0.1891, 0.7831, 0.3866], ["F", "1a", 0.8176, 0.2439, 0.1248]], "relaxed_in": "r²SCAN+U (U = 1.7 eV on Mn)", "starting_structure": "a calculated one from the Materials Project"}, "ground_state": {"method": "r²SCAN+U", "program": "dft", "energy_above_hull_meV_per_atom": 63, "band_gap_eV": 0.0, "magnetic_order": "ferromagnetic", "kind_of_order_is_decided_in_this_method": false}, "notes_on_the_results": {"notes": ["At their nearest, the two edges' k-points lie 0.28 Å⁻¹ apart.", "Both edges belong to the majority spin.", "The remaining notes are on the crystal's structure and ground state.", "The crystal comes out as a metal with its U, which suits insulators: a U favours moments, and an order of charges or orbitals that would open a gap can be missed."]}, "run_times": {"this_property": ["HSE06 single point with band energies, 6 runs (24 atoms, 64 k-points, spin-polarised): from 3.0 min (bands at 7 k-points) to 6.8 min (bands at 15 k-points) on 16 vCPUs (Intel Xeon), summing to 31 min.", "PBEsol+U single point, 6 runs (24 atoms, 12 k-points, spin-polarised): 19 to 29 s each on 4 vCPUs (Intel Xeon), summing to 2.4 min.", "PBEsol+U search for the lowest filling of the orbitals (24 atoms, 12 k-points, spin-polarised, light settings): 55 s on 4 vCPUs (Intel Xeon).", "Together these used 8.5 vCPU-hours."]}}